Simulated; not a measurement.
{"material": "amorphous Si₀.₇Hf₀.₃O₁.₇₁N₀.₁₉ on Si", "family": "amorphous insulators on silicon, germanium and other cubic channels", "design": {"channel": "Si", "host": "Si", "guest": "Hf", "share": 0.3, "nitrogen": 0.1}, "what": "one periodic stack of amorphous Si₀.₇Hf₀.₃O₁.₇₁N₀.₁₉ and Si(001), with two interfaces", "formula": "Hf13N10O87Si118", "method": "A stack is periodic, with two abrupt interfaces on Si(001), and has no native oxide, interlayer, hydrogen or fixed charge. The insulator has just enough extra anions to take the electrons of the faces' cut bonds. The insulator was melted and quenched between the faces by the learned potential PET-MAD, with every mass set to 25 u, under restraints that keep the channel whole, its back bonds free of anions, the anions apart and the film unpolarised. Then r²SCAN relaxed it for up to about eight steps at one k-point, with the channel's inner planes held, and lined up the two sides by the potentials at their atoms. The insulator's edges are medians over 6 cells of the glass alone, which PET-MAD quenched and r²SCAN relaxed. They are from PBE0 with 1/ε∞ of exact exchange, in one snapshot of PET-MAD's zero-point and 300 K vibrations. The channel's edges are HSE06's at r²SCAN's lattice, with the valence edge raised as spin–orbit coupling raises r²SCAN's. The code is our DFT code, but for the channel's lattice and spin–orbit shift and the glass's ε∞, which are VASP's.", "check_against_measurements": {"summary": "This method failed its check, against internal photoemission from one group on 12 channels and photoemission from seven groups on silicon. Between channels, a change in the insulator's conduction edge over the channel's valence edge was 0.68 eV off (root mean square), where 0.5 was allowed and predicting no change gives 0.70. A change of insulator was 0.69 eV off for electrons, against 0.64, and 0.87 for holes, against 0.92. Without silica, both were about twice as far off as predicting no change. Against internal photoemission, the conduction edges of insulators other than silica lay 0.5 eV too low on silicon, on average, and 0.5 eV too high on germanium. Barriers for holes were 0.7 eV too high on average, and Al₂O₃'s and HfO₂'s on silicon 0.9 to 2.3 eV too high. Nine of the alloy channels weren't compared, SiGe among them. The channel's gap, which the barrier for electrons subtracts, is unchecked, as are the density, the permittivity and the bonds.", "properties": {}}, "caveats": ["The potential feels no long-range field, and it sets where the ions near the interface end up, and so the interface's dipole. Melting eight pairs again in r²SCAN moved their mean barriers by up to 0.7 eV, and the standard errors leave that out.", "A stack has a gap if r²SCAN gives it over 0.3 eV at its one k-point. The others are averaged in, and the mean is unsound if they are the majority.", "By our own rule, a cell is partly crystallised if its cations' strongest Bragg peak is over half a perfect crystal's. Glassy ones have 0.15 to 0.4 of it, and some lie between.", "The hybrid's gaps of these glasses can miss those of real films by about 2 eV either way. Silica's is 9.9 eV against a measured 8.9 (Afanas'ev and Stesmans, 2000)."], "against_photoemission": "This very pair wasn't compared. In the check's Si₀.₆Hf₀.₄O₂ on Si, the insulator's conduction edge over the channel's valence edge is 0.28 eV above one group's measured value, and the barrier for holes is 1.22 eV above one group's measured value. Nitrogen moves the valence edge, and this design may miss by another amount.", "this_stack": {"electron_barrier_ev": 3.116, "hole_barrier_ev": 3.358, "r2scan_gap_at_one_k_point_ev": 0.791}, "mean_of_all_stacks": {"electron_barrier_ev": 2.435, "hole_barrier_ev": 4.039, "percent_with_a_gap": 90.0}, "partly_crystallised": false, "strongest_bragg_peak_of_the_cations": 0.213, "mean_atom_of_the_channel_faces": {"bonds_to_insulator_anions": 1.938, "bonds_to_insulator_cations": 0.0, "bonds_along_the_face": 0.0, "share_with_under_four_bonds": 0.062}, "largest_force_left_ev_angstrom": 0.1, "quench_ps": 13.8, "structure_from_learned_potential": {"lattice_angstrom": [[10.88, 0.0, 0.0], [0.0, 10.88, 0.0], [0.0, 0.0, 32.535]], "sites_fractional": [["Si", 0.9816, 0.9765, 0.419], ["Si", 0.2625, 0.303, 0.4248], ["Si", 0.0465, 0.5391, 0.4183], ["Si", 0.2689, 0.7329, 0.42], ["Si", 0.5169, 0.0333, 0.4201], ["Si", 0.7207, 0.2451, 0.4193], ["Si", 0.4966, 0.4825, 0.4088], ["Si", 0.7748, 0.7781, 0.4004], ["Si", 0.1289, 0.3865, 0.3753], ["Si", 0.3642, 0.1374, 0.3821], ["Si", 0.14, 0.8769, 0.3812], ["Si", 0.3858, 0.6282, 0.3723], ["Si", 0.6298, 0.3689, 0.3695], ["Si", 0.8798, 0.1357, 0.3824], ["Si", 0.6146, 0.8891, 0.3747], ["Si", 0.8884, 0.6201, 0.375], ["Si", 0.0014, 0.2538, 0.3366], ["Si", 0.2529, 0.0051, 0.337], ["Si", 0.01, 0.7572, 0.3352], ["Si", 0.2546, 0.5039, 0.3328], ["Si", 0.4934, 0.2447, 0.3339], ["Si", 0.7571, 0.0096, 0.3358], ["Si", 0.5043, 0.7556, 0.3326], ["Si", 0.7557, 0.5017, 0.3334], ["Si", 0.125, 0.125, 0.2926], ["Si", 0.375, 0.375, 0.2926], ["Si", 0.125, 0.625, 0.2926], ["Si", 0.375, 0.875, 0.2926], ["Si", 0.625, 0.125, 0.2926], ["Si", 0.875, 0.375, 0.2926], ["Si", 0.625, 0.625, 0.2926], ["Si", 0.875, 0.875, 0.2926], ["Si", 0.0, 0.0, 0.2508], ["Si", 0.25, 0.25, 0.2508], ["Si", 0.0, 0.5, 0.2508], ["Si", 0.25, 0.75, 0.2508], ["Si", 0.5, 0.0, 0.2508], ["Si", 0.75, 0.25, 0.2508], ["Si", 0.5, 0.5, 0.2508], ["Si", 0.75, 0.75, 0.2508], ["Si", 0.125, 0.375, 0.209], ["Si", 0.375, 0.125, 0.209], ["Si", 0.125, 0.875, 0.209], ["Si", 0.375, 0.625, 0.209], ["Si", 0.625, 0.375, 0.209], ["Si", 0.875, 0.125, 0.209], ["Si", 0.625, 0.875, 0.209], ["Si", 0.875, 0.625, 0.209], ["Si", 0.0, 0.25, 0.1672], ["Si", 0.25, 0.0, 0.1672], ["Si", 0.0, 0.75, 0.1672], ["Si", 0.25, 0.5, 0.1672], ["Si", 0.5, 0.25, 0.1672], ["Si", 0.75, 0.0, 0.1672], ["Si", 0.5, 0.75, 0.1672], ["Si", 0.75, 0.5, 0.1672], ["Si", 0.125, 0.125, 0.1254], ["Si", 0.375, 0.375, 0.1254], ["Si", 0.125, 0.625, 0.1254], ["Si", 0.375, 0.875, 0.1254], ["Si", 0.625, 0.125, 0.1254], ["Si", 0.875, 0.375, 0.1254], ["Si", 0.625, 0.625, 0.1254], ["Si", 0.875, 0.875, 0.1254], ["Si", 0.0022, 0.0008, 0.0814], ["Si", 0.2484, 0.2469, 0.0842], ["Si", 0.9926, 0.5119, 0.0849], ["Si", 0.2438, 0.7519, 0.0822], ["Si", 0.505, 0.9935, 0.0817], ["Si", 0.7491, 0.2461, 0.0839], ["Si", 0.5033, 0.4993, 0.0838], ["Si", 0.7468, 0.7487, 0.0803], ["Si", 0.1136, 0.3793, 0.0487], ["Si", 0.3757, 0.1196, 0.0423], ["Si", 0.1225, 0.8762, 0.0356], ["Si", 0.37, 0.6191, 0.0442], ["Si", 0.6275, 0.371, 0.0418], ["Si", 0.8721, 0.1251, 0.0405], ["Si", 0.617, 0.8615, 0.0346], ["Si", 0.876, 0.6279, 0.0366], ["Si", 0.9835, 0.2781, 0.0037], ["Si", 0.2822, 0.972, 0.9964], ["Si", 0.971, 0.7808, 0.9913], ["Si", 0.2553, 0.4742, 0.0065], ["Si", 0.4735, 0.2721, 0.0021], ["Si", 0.7615, 0.9855, 0.9981], ["Si", 0.4613, 0.7401, 0.9929], ["Si", 0.7743, 0.4699, 0.9999], ["Si", 0.9428, 0.1771, 0.552], ["N", 0.2158, 0.3118, 0.4739], ["O", 0.6544, 0.6067, 0.8927], ["O", 0.0505, 0.4287, 0.7297], ["O", 0.7968, 0.351, 0.7415], ["O", 0.721, 0.2764, 0.9221], ["O", 0.3915, 0.0728, 0.8379], ["O", 0.1084, 0.6833, 0.7822], ["Si", 0.2019, 0.6617, 0.7445], ["O", 0.2739, 0.5545, 0.8656], ["Si", 0.8988, 0.4254, 0.8424], ["O", 0.0939, 0.2212, 0.9754], ["O", 0.1791, 0.9076, 0.5854], ["O", 0.5129, 0.2042, 0.9584], ["O", 0.8948, 0.621, 0.6997], ["Si", 0.0774, 0.2618, 0.8768], ["O", 0.359, 0.6897, 0.645], ["O", 0.9651, 0.0108, 0.8116], ["N", 0.0253, 0.2449, 0.5908], ["N", 0.5796, 0.2814, 0.652], ["O", 0.03, 0.3538, 0.8405], ["O", 0.5462, 0.6928, 0.7562], ["Si", 0.4493, 0.2498, 0.6835], ["Si", 0.2765, 0.7548, 0.6798], ["O", 0.5848, 0.1053, 0.8888], ["Hf", 0.5622, 0.9772, 0.8461], ["O", 0.3847, 0.3888, 0.4186], ["O", 0.5884, 0.8062, 0.5062], ["O", 0.4912, 0.4441, 0.9137], ["O", 0.4277, 0.3713, 0.5827], ["Si", 0.9689, 0.7838, 0.898], ["O", 0.3478, 0.8749, 0.5256], ["Si", 0.9834, 0.9288, 0.5107], ["N", 0.4662, 0.6499, 0.9497], ["O", 0.8497, 0.2832, 0.6522], ["O", 0.905, 0.785, 0.8007], ["O", 0.5563, 0.1624, 0.5762], ["O", 0.6815, 0.9496, 0.5617], ["O", 0.7047, 0.528, 0.7735], ["O", 0.233, 0.8912, 0.6682], ["Hf", 0.3543, 0.578, 0.5967], ["O", 0.7926, 0.9455, 0.755], ["O", 0.2964, 0.0624, 0.7688], ["O", 0.583, 0.8377, 0.8854], ["O", 0.5834, 0.0824, 0.791], ["O", 0.3708, 0.2125, 0.6382], ["O", 0.9675, 0.5288, 0.5469], ["O", 0.0113, 0.7443, 0.9441], ["O", 0.9698, 0.6132, 0.6219], ["N", 0.3167, 0.7577, 0.7307], ["Si", 0.9987, 0.6843, 0.8162], ["Si", 0.0694, 0.9951, 0.8465], ["O", 0.6862, 0.5215, 0.9636], ["N", 0.7635, 0.6955, 0.5592], ["O", 0.7851, 0.3554, 0.8209], ["Hf", 0.6383, 0.0252, 0.7369], ["O", 0.7632, 0.5002, 0.595], ["O", 0.5667, 0.3212, 0.7776], ["Hf", 0.3315, 0.5299, 0.9217], ["O", 0.7929, 0.1691, 0.5558], ["O", 0.3713, 0.7626, 0.4567], ["Si", 0.6866, 0.74, 0.8743], ["Si", 0.2203, 0.8237, 0.5474], ["O", 0.6285, 0.1291, 0.4292], ["O", 0.2537, 0.6838, 0.5609], ["O", 0.3272, 0.3184, 0.8112], ["Si", 0.4489, 0.8503, 0.4901], ["Hf", 0.3411, 0.3032, 0.5205], ["O", 0.9687, 0.2581, 0.5115], ["O", 0.2485, 0.4661, 0.6327], ["O", 0.1554, 0.6374, 0.4319], ["O", 0.5271, 0.6008, 0.5781], ["Si", 0.3167, 0.9722, 0.8082], ["Si", 0.9862, 0.2316, 0.6418], ["Si", 0.9945, 0.6737, 0.6677], ["Si", 0.721, 0.2065, 0.6598], ["O", 0.9594, 0.2442, 0.9072], ["O", 0.2789, 0.1845, 0.5595], ["Hf", 0.1998, 0.4383, 0.6942], ["O", 0.2625, 0.5276, 0.7546], ["O", 0.8236, 0.7709, 0.8916], ["Si", 0.6061, 0.6244, 0.7948], ["Hf", 0.8965, 0.4994, 0.7439], ["O", 0.8659, 0.8863, 0.9827], ["Hf", 0.2107, 0.3006, 0.6015], ["O", 0.8715, 0.8718, 0.4204], ["O", 0.5189, 0.8984, 0.7209], ["O", 0.7079, 0.0585, 0.9584], ["O", 0.9309, 0.5452, 0.8101], ["N", 0.3475, 0.3583, 0.9838], ["O", 0.7417, 0.9466, 0.8339], ["Si", 0.689, 0.0886, 0.5792], ["Si", 0.846, 0.9254, 0.8003], ["O", 0.2174, 0.4203, 0.5503], ["Si", 0.8549, 0.3382, 0.9243], ["O", 0.199, 0.3139, 0.9008], ["O", 0.9829, 0.8176, 0.6577], ["O", 0.108, 0.3043, 0.6607], ["O", 0.0351, 0.6921, 0.8638], ["Si", 0.7197, 0.8283, 0.5345], ["O", 0.0168, 0.9201, 0.8861], ["O", 0.8447, 0.8689, 0.5085], ["N", 0.8841, 0.3746, 0.9751], ["O", 0.5076, 0.3185, 0.4955], ["O", 0.0106, 0.9987, 0.4671], ["O", 0.2625, 0.0427, 0.9528], ["Si", 0.4922, 0.2585, 0.6082], ["Hf", 0.335, 0.4909, 0.8133], ["Si", 0.4514, 0.8099, 0.7543], ["O", 0.4731, 0.9759, 0.4638], ["O", 0.4781, 0.1548, 0.7196], ["O", 0.3591, 0.3528, 0.7029], ["O", 0.7249, 0.1442, 0.7033], ["N", 0.1462, 0.6492, 0.6915], ["O", 0.7276, 0.3309, 0.4606], ["Hf", 0.0925, 0.9421, 0.6367], ["O", 0.6848, 0.7099, 0.8248], ["Hf", 0.2526, 0.2225, 0.9503], ["O", 0.7246, 0.0904, 0.6271], ["Si", 0.6999, 0.3737, 0.7791], ["O", 0.371, 0.8577, 0.984], ["Hf", 0.4263, 0.1877, 0.7841], ["Si", 0.8809, 0.5886, 0.5817], ["Si", 0.6182, 0.4097, 0.4841], ["O", 0.1875, 0.9231, 0.828], ["O", 0.0972, 0.8317, 0.5169], ["O", 0.6664, 0.486, 0.5226], ["Si", 0.6325, 0.1585, 0.9309], ["Si", 0.5791, 0.5544, 0.9309], ["O", 0.2013, 0.5393, 0.9648], ["O", 0.116, 0.1292, 0.8604], ["O", 0.5687, 0.5155, 0.4514], ["O", 0.9936, 0.4817, 0.4596], ["Hf", 0.0602, 0.4102, 0.5107], ["O", 0.9856, 0.0326, 0.5466], ["O", 0.8657, 0.4516, 0.8902], ["N", 0.4267, 0.8628, 0.8022], ["O", 0.5031, 0.5449, 0.8177], ["Si", 0.6646, 0.5699, 0.5641], ["O", 0.0088, 0.0907, 0.6551]]}, "structure_after_r2scan": {"lattice_angstrom": [[10.88, 0.0, 0.0], [0.0, 10.88, 0.0], [0.0, 0.0, 32.535]], "sites_fractional": [["Si", 0.9805, 0.9765, 0.4199], ["Si", 0.2606, 0.3011, 0.4247], ["Si", 0.0444, 0.5387, 0.4186], ["Si", 0.2652, 0.7307, 0.4201], ["Si", 0.5167, 0.0319, 0.4208], ["Si", 0.7181, 0.2419, 0.4202], ["Si", 0.4929, 0.4818, 0.4098], ["Si", 0.7766, 0.7834, 0.399], ["Si", 0.1276, 0.3866, 0.376], ["Si", 0.3642, 0.1372, 0.3833], ["Si", 0.1386, 0.8771, 0.3818], ["Si", 0.3842, 0.628, 0.3728], ["Si", 0.6268, 0.3675, 0.3708], ["Si", 0.879, 0.1361, 0.3831], ["Si", 0.6113, 0.8894, 0.3749], ["Si", 0.8862, 0.6198, 0.3758], ["Si", 0.0011, 0.2541, 0.3365], ["Si", 0.2533, 0.0049, 0.3372], ["Si", 0.0094, 0.757, 0.3353], ["Si", 0.2539, 0.5028, 0.333], ["Si", 0.4925, 0.2439, 0.3341], ["Si", 0.7571, 0.0095, 0.336], ["Si", 0.5029, 0.7543, 0.3325], ["Si", 0.7537, 0.4997, 0.3339], ["Si", 0.125, 0.125, 0.2926], ["Si", 0.375, 0.375, 0.2926], ["Si", 0.125, 0.625, 0.2926], ["Si", 0.375, 0.875, 0.2926], ["Si", 0.625, 0.125, 0.2926], ["Si", 0.875, 0.375, 0.2926], ["Si", 0.625, 0.625, 0.2926], ["Si", 0.875, 0.875, 0.2926], ["Si", 0.0, 0.0, 0.2508], ["Si", 0.25, 0.25, 0.2508], ["Si", 0.0, 0.5, 0.2508], ["Si", 0.25, 0.75, 0.2508], ["Si", 0.5, 0.0, 0.2508], ["Si", 0.75, 0.25, 0.2508], ["Si", 0.5, 0.5, 0.2508], ["Si", 0.75, 0.75, 0.2508], ["Si", 0.125, 0.375, 0.209], ["Si", 0.375, 0.125, 0.209], ["Si", 0.125, 0.875, 0.209], ["Si", 0.375, 0.625, 0.209], ["Si", 0.625, 0.375, 0.209], ["Si", 0.875, 0.125, 0.209], ["Si", 0.625, 0.875, 0.209], ["Si", 0.875, 0.625, 0.209], ["Si", 0.0, 0.25, 0.1672], ["Si", 0.25, 0.0, 0.1672], ["Si", 0.0, 0.75, 0.1672], ["Si", 0.25, 0.5, 0.1672], ["Si", 0.5, 0.25, 0.1672], ["Si", 0.75, 0.0, 0.1672], ["Si", 0.5, 0.75, 0.1672], ["Si", 0.75, 0.5, 0.1672], ["Si", 0.125, 0.125, 0.1254], ["Si", 0.375, 0.375, 0.1254], ["Si", 0.125, 0.625, 0.1254], ["Si", 0.375, 0.875, 0.1254], ["Si", 0.625, 0.125, 0.1254], ["Si", 0.875, 0.375, 0.1254], ["Si", 0.625, 0.625, 0.1254], ["Si", 0.875, 0.875, 0.1254], ["Si", 0.0022, 0.9996, 0.0818], ["Si", 0.2486, 0.2464, 0.0845], ["Si", 0.9933, 0.511, 0.0852], ["Si", 0.245, 0.75, 0.0827], ["Si", 0.504, 0.993, 0.0819], ["Si", 0.7491, 0.246, 0.0839], ["Si", 0.5047, 0.4976, 0.0843], ["Si", 0.748, 0.7476, 0.0808], ["Si", 0.1129, 0.3773, 0.0491], ["Si", 0.3741, 0.1193, 0.0421], ["Si", 0.1217, 0.8724, 0.0364], ["Si", 0.3702, 0.6153, 0.0454], ["Si", 0.6269, 0.3702, 0.0413], ["Si", 0.8714, 0.1231, 0.041], ["Si", 0.6159, 0.8586, 0.0358], ["Si", 0.8765, 0.626, 0.0369], ["Si", 0.9845, 0.2737, 0.0045], ["Si", 0.2807, 0.9659, 0.9976], ["Si", 0.9688, 0.7795, 0.9922], ["Si", 0.2542, 0.4736, 0.0076], ["Si", 0.4716, 0.2716, 0.0017], ["Si", 0.7582, 0.9829, 1.0], ["Si", 0.4624, 0.735, 0.9947], ["Si", 0.7761, 0.4678, 0.9999], ["Si", 0.9415, 0.1698, 0.5523], ["N", 0.2116, 0.3062, 0.4742], ["O", 0.6511, 0.6025, 0.8918], ["O", 0.0457, 0.4265, 0.7299], ["O", 0.7907, 0.3499, 0.7389], ["O", 0.7211, 0.2677, 0.9239], ["O", 0.3889, 0.0655, 0.8371], ["O", 0.1068, 0.6767, 0.7829], ["Si", 0.1968, 0.6537, 0.7439], ["O", 0.2752, 0.5404, 0.8679], ["Si", 0.8992, 0.4174, 0.8423], ["O", 0.0961, 0.215, 0.977], ["O", 0.1789, 0.8949, 0.5861], ["O", 0.5074, 0.1996, 0.958], ["O", 0.8895, 0.6196, 0.7002], ["Si", 0.0778, 0.2548, 0.878], ["O", 0.3492, 0.6866, 0.6437], ["O", 0.9617, 0.0056, 0.8106], ["N", 0.0232, 0.2358, 0.5915], ["N", 0.5765, 0.2731, 0.6525], ["O", 0.0326, 0.3498, 0.8423], ["O", 0.5407, 0.6816, 0.7559], ["Si", 0.4463, 0.2415, 0.6834], ["Si", 0.2697, 0.7508, 0.6795], ["O", 0.583, 0.0979, 0.8892], ["Hf", 0.5603, 0.9714, 0.8457], ["O", 0.379, 0.3941, 0.4224], ["O", 0.5865, 0.8008, 0.5064], ["O", 0.4971, 0.4373, 0.9164], ["O", 0.4246, 0.3648, 0.5836], ["Si", 0.9654, 0.78, 0.898], ["O", 0.3477, 0.8701, 0.5262], ["Si", 0.9826, 0.9236, 0.5109], ["N", 0.469, 0.6429, 0.952], ["O", 0.8468, 0.2769, 0.6524], ["O", 0.9024, 0.7784, 0.8016], ["O", 0.5544, 0.1552, 0.5765], ["O", 0.6808, 0.9424, 0.5622], ["O", 0.7025, 0.5205, 0.7761], ["O", 0.2245, 0.8881, 0.6695], ["Hf", 0.3493, 0.571, 0.5964], ["O", 0.7859, 0.9349, 0.7552], ["O", 0.2926, 0.0563, 0.7683], ["O", 0.5793, 0.8331, 0.8854], ["O", 0.5804, 0.0727, 0.7899], ["O", 0.3683, 0.2046, 0.6383], ["O", 0.9645, 0.5191, 0.5478], ["O", 0.0068, 0.744, 0.9446], ["O", 0.9645, 0.605, 0.6222], ["N", 0.3119, 0.7494, 0.7304], ["Si", 0.9971, 0.6782, 0.8168], ["Si", 0.066, 0.9897, 0.8456], ["O", 0.6944, 0.5226, 0.9627], ["N", 0.7599, 0.6891, 0.56], ["O", 0.7915, 0.3437, 0.8188], ["Hf", 0.6341, 0.016, 0.7356], ["O", 0.7586, 0.4941, 0.5958], ["O", 0.5674, 0.3116, 0.7787], ["Hf", 0.3345, 0.5175, 0.9242], ["O", 0.7918, 0.1625, 0.5566], ["O", 0.3665, 0.7584, 0.4574], ["Si", 0.6831, 0.7357, 0.8737], ["Si", 0.2197, 0.8163, 0.5468], ["O", 0.628, 0.1261, 0.4323], ["O", 0.2519, 0.675, 0.5591], ["O", 0.3276, 0.3131, 0.8111], ["Si", 0.4473, 0.8455, 0.49], ["Hf", 0.3378, 0.2966, 0.5202], ["O", 0.9675, 0.2508, 0.5119], ["O", 0.2473, 0.4582, 0.6338], ["O", 0.1532, 0.6359, 0.4337], ["O", 0.5231, 0.5952, 0.58], ["Si", 0.3134, 0.9649, 0.8072], ["Si", 0.9829, 0.2238, 0.6421], ["Si", 0.9892, 0.6682, 0.6673], ["Si", 0.7189, 0.1994, 0.66], ["O", 0.9602, 0.238, 0.9087], ["O", 0.2774, 0.1782, 0.56], ["Hf", 0.1963, 0.4289, 0.6943], ["O", 0.258, 0.52, 0.7546], ["O", 0.82, 0.7659, 0.8916], ["Si", 0.6006, 0.6168, 0.7951], ["Hf", 0.8918, 0.4964, 0.7436], ["O", 0.8641, 0.8856, 0.9845], ["Hf", 0.2085, 0.2928, 0.6017], ["O", 0.8691, 0.8724, 0.423], ["O", 0.516, 0.8875, 0.7202], ["O", 0.6997, 0.053, 0.9604], ["O", 0.9301, 0.539, 0.8109], ["N", 0.3455, 0.3585, 0.9839], ["O", 0.7404, 0.9418, 0.8344], ["Si", 0.6872, 0.0816, 0.5793], ["Si", 0.8428, 0.9187, 0.8001], ["O", 0.2151, 0.4127, 0.5506], ["Si", 0.8541, 0.3319, 0.9249], ["O", 0.1994, 0.303, 0.9029], ["O", 0.9794, 0.8119, 0.6565], ["O", 0.1041, 0.2966, 0.6614], ["O", 0.0329, 0.6866, 0.8646], ["Si", 0.7184, 0.8217, 0.5345], ["O", 0.0125, 0.916, 0.8854], ["O", 0.8448, 0.8622, 0.5094], ["N", 0.8849, 0.3701, 0.9758], ["O", 0.5044, 0.3159, 0.4962], ["O", 0.0101, 0.9979, 0.4683], ["O", 0.2564, 0.0317, 0.9536], ["Si", 0.49, 0.2516, 0.6082], ["Hf", 0.3296, 0.4852, 0.8138], ["Si", 0.4473, 0.8003, 0.7536], ["O", 0.4713, 0.9717, 0.4641], ["O", 0.4758, 0.1457, 0.7192], ["O", 0.3547, 0.3417, 0.7041], ["O", 0.7236, 0.1371, 0.7036], ["N", 0.1398, 0.6443, 0.6916], ["O", 0.7256, 0.3282, 0.4616], ["Hf", 0.0879, 0.9373, 0.6359], ["O", 0.6779, 0.7076, 0.8241], ["Hf", 0.2547, 0.2115, 0.9519], ["O", 0.7213, 0.083, 0.6275], ["Si", 0.6997, 0.366, 0.7784], ["O", 0.3725, 0.8532, 0.9864], ["Hf", 0.4238, 0.1807, 0.7834], ["Si", 0.8764, 0.581, 0.5816], ["Si", 0.6153, 0.407, 0.4844], ["O", 0.1846, 0.9174, 0.8277], ["O", 0.0969, 0.8267, 0.5166], ["O", 0.6614, 0.4809, 0.5238], ["Si", 0.6288, 0.1523, 0.9313], ["Si", 0.5821, 0.5516, 0.9315], ["O", 0.2039, 0.5447, 0.9666], ["O", 0.1128, 0.123, 0.8602], ["O", 0.5667, 0.5143, 0.4523], ["O", 0.9915, 0.4801, 0.4601], ["Hf", 0.0575, 0.4035, 0.51], ["O", 0.9843, 0.0247, 0.5479], ["O", 0.8611, 0.4427, 0.8898], ["N", 0.4227, 0.8552, 0.8014], ["O", 0.4976, 0.5382, 0.8185], ["Si", 0.6601, 0.5645, 0.5651], ["O", 0.0021, 0.083, 0.6561]]}, "definitions": "The barrier for holes is the channel's valence edge less the insulator's, and that for electrons is the insulator's conduction edge less the channel's. By our own rule, the glass's valence edge passes over one filled level for every 20 anions, which in oxides usually puts it 0.2 to 0.7 eV under the highest, and with nitrogen can put it further. Its conduction edge passes over up to as many empty levels that are spread over fewer than ten atoms.", "run_times": ["r²SCAN and HSE06 on the channel's crystal in our DFT code (8 atoms): 26 s on 16 vCPUs (Intel Xeon).", "melt, quench and vibrations of the glass with PET-MAD, 6 runs (116 atoms): 943 to 2,788 s each on 4 vCPUs (AMD EPYC, Intel Xeon).", "r²SCAN relaxation of the glass in our DFT code, 6 runs (116 atoms): 164 to 532 s each on 16 vCPUs (AMD EPYC, Intel Xeon).", "levels of the glass in our DFT code, once with HSE06 and twice with dielectric-dependent PBE0, 6 runs (116 atoms): 365 to 622 s each on 16 vCPUs (AMD EPYC, Intel Xeon).", "melt and quench of the insulator on the channel with PET-MAD, 10 runs (228 atoms): 996 to 1,320 s each on 16 vCPUs (AMD EPYC).", "r²SCAN relaxation of the stack in our DFT code, 10 runs (228 atoms): 113 to 448 s each on 16 vCPUs (Intel Xeon)."]}